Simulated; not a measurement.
{"formula": "K2CePuO4", "space_group": "P2/m", "property": "relaxed structure and formation energy", "method": {"name": "r²SCAN+U (U = 1 eV on Ce)", "program": "dft", "known_error": "On oxides and halides of Ce and uranium in our tests, it missed measured formation enthalpies by 0.04 eV per atom on average."}, "notes": ["A learned potential took the relaxation's first steps, and DFT finished it. No distortion of lower symmetry was looked for, except any that an order of spins or orbitals brings, so the crystal may be unstable against one.", "The values with spin–orbit coupling rest on a further run, with no atom moved and the spins started along c. All the others leave it out.", "The hull is built from a list of measured and predicted phases of these elements, in the same method. Most of those were relaxed by a learned potential and then loosely by DFT, which in a few left the potential's cell as it was.", "The energies of the metals with a U, and of O₂, F₂ and Cl₂, each have a shift that is fitted to measured formation enthalpies.", "The density takes Pu's mass number as 244.", "A label such as K1 counts that element's sites, in the structure's order.", "The formation energy is relative to bcc K, Ce's fitted energy, distorted δ-Pu (not its usual form, antiferromagnetic in r²SCAN, unlike the real metal) and O₂'s fitted energy.", "Our list of phases has no other structure of this formula, so none was compared.", "A partly filled 5f shell has several states in r²SCAN, and a calculation can end in one that is up to 0.1 eV per atom above the lowest, with another gap and another ranking of the magnetic orders.", "The moments on plutonium are the spins alone, without the orbital moment, which opposes the spin and is usually as large or larger. The real moments on plutonium, and their order, may be quite different, or they may vanish. With five 5f electrons plutonium's real moment is about 1 μB at most, and with six it is zero, so a larger spin here doesn't mean a larger real moment.", "Plutonium has no stable isotope, so this crystal is radioactive.", "The electrons with a U may settle in several states, and this is the lowest that a search found in this cell. The moment on Ce is the spin alone, without the orbital moment, which opposes the spin and is usually larger.", "The formation energy isn't corrected for spin–orbit coupling.", "r²SCAN+U can choose the wrong magnetic order, or give one to a crystal that really has none."], "caution": "Some of these results are doubtful; see the notes after them.", "structure": {"cell": {"a": 6.301, "b": 3.618, "c": 6.557, "beta": 108.88}, "sites": [["K", "1a", 0, 0, 0], ["K", "1e", 0.5, 0.5, 0], ["Ce", "1f", 0, 0.5, 0.5], ["Pu", "1g", 0.5, 0, 0.5], ["O", "2m", 0.234, 0, 0.6928], ["O", "2n", 0.2736, 0.5, 0.3101]], "relaxed_in": "r²SCAN+U (U = 1 eV on Ce)", "before_relaxation": {"source": "a calculated one from the Alexandria database", "space_group": "P2/m", "cell": {"a": 6.244, "b": 3.606, "c": 6.618, "beta": 108.34}, "sites": [["K", "1a", 0, 0, 0], ["K", "1e", 0.5, 0.5, 0], ["Ce", "1f", 0, 0.5, 0.5], ["Pu", "1g", 0.5, 0, 0.5], ["O", "2m", 0.2289, 0, 0.6899], ["O", "2n", 0.271, 0.5, 0.3123]]}}, "values": {"formation_energy_eV_per_atom": -2.887, "energy_above_hull_meV_per_atom": 0, "band_gap_eV": 0.84, "gap_is_direct": false, "least_direct_gap_eV": 0.85, "density_g_per_cm3": 6.18, "volume_Å3_per_atom": 17.68, "magnetic_order": "ferromagnetic", "kind_of_order_is_decided_in_this_method": false, "net_moment_μB_per_formula_unit": 6.0, "band_gap_with_spin_orbit_eV": 0.75, "dimensions_of_bonding": 3, "is_polar": false, "nearest_neighbours_Å": {"Pu–O": 2.39, "Ce–O": 2.42, "K–O": 2.82}, "neighbours": {"K1": "6 O (4 at 2.85 and 2 at 2.86 Å) [KO₆ octahedron, angles 79 to 101°]", "K2": "6 O (4 at 2.82 and 2 at 2.84 Å) [KO₆ octahedron, angles 79 to 101°]", "Ce": "6 O (4 at 2.42 and 2 at 2.43 Å) [CeO₆ octahedron, angles 82 to 98°]", "Pu": "6 O (4 at 2.39 and 2 at 2.40 Å) [PuO₆ octahedron, angles 82 to 98°]", "O1": "1 Pu at 2.40 Å, 2 Ce at 2.42 Å and 3 K (2 at 2.82 and 1 at 2.86 Å)", "O2": "2 Pu at 2.39 Å, 1 Ce at 2.43 Å and 3 K (1 at 2.84 and 2 at 2.85 Å)"}, "shortest_distances_of_other_pairs_Å": {"K–K": 3.62, "Ce–Ce": 3.62, "Pu–Pu": 3.62, "Ce–Pu": 3.63, "K–Ce": 3.74, "K–Pu": 3.74}, "lowest_mixture_of_other_formulas": [{"formula": "KPuO2", "space_group": "R-3m", "share_of_atoms": 0.5, "formation_energy_eV_per_atom": -2.794, "structure_is_from": "Alexandria"}, {"formula": "KCeO2", "space_group": "R-3m", "share_of_atoms": 0.5, "formation_energy_eV_per_atom": -2.978, "structure_is_by_analogy": true}], "energy_above_that_mixture_meV_per_atom": -2}, "notes_on_the_results": {"notes": ["Through its 6 O, Ce shares edges with 2 Ce and 4 Pu. Through its 6 O, Pu shares edges with 4 Ce and 2 Pu. That count leaves out K.", "The magnetic order is undecided, since the lowest states are too close to rank with confidence.", "Occupations of the f shells' natural orbitals, out of 1 for each spin, with U = 1 eV on Ce: Ce, majority 0.97, 0.05, 0.04, 0.03, 0.02, 0.01 × 2 and minority 0.03, 0.02 × 2, 0.01 × 3, 0.00.", "The band gap is indirect, from Γ to the zone-boundary point k = (0, 0.5, 0). Both edges of the gap belong to the majority spin. The least direct gap within one spin lies at a point near k = (0, 0.41, 0). r²SCAN puts the filled 5f levels of plutonium too high and the empty ones too low, so the real gap may be much wider than r²SCAN's, as it was by 1.5 to 2 eV in our tests of three dioxides. Here k is in the reciprocal axes of the conventional cell."]}, "run_times": {"relaxation_and_ground_state": ["The learned potential PET-OMat, first guess at the structure, which DFT may not use (8 atoms): 8 s on 4 vCPUs (AMD EPYC).", "r²SCAN+U single point, 16 runs (spin-polarised): from 34 s (8 atoms, 36 k-points, light settings) to 9.8 min (16 atoms, 48 k-points, light settings) on 4 vCPUs (Intel Xeon), summing to 52 min.", "r²SCAN+U single point, 8 runs (spin-polarised): from 45 s (8 atoms, 384 k-points) to 14 min (32 atoms, 96 k-points) on 16 vCPUs (Intel Xeon), summing to 29 min.", "r²SCAN+U search for the lowest filling of the orbitals, 2 runs (8 atoms, 16 k-points, spin-polarised, light settings): 26 to 86 s each on 4 vCPUs (Intel Xeon).", "r²SCAN+U relaxation, 2 runs (spin-polarised): 1.9 min (8 atoms, 140 k-points, 6 steps) and 3.7 min (16 atoms, 48 k-points, 4 steps) on 16 vCPUs (Intel Xeon).", "r²SCAN+U relaxation, with its SCF unconverged (16 atoms, 48 k-points, spin-polarised): 95 s on 16 vCPUs (Intel Xeon).", "r²SCAN+U single point with band energies, 2 runs (8 atoms, 384 k-points, spin-polarised): 45 s (bands at 35 k-points) and 88 s (bands at 261 k-points) on 16 vCPUs (Intel Xeon).", "r²SCAN+U single point with band energies (8 atoms, 80 k-points, bands at 18 k-points, spin-polarised): 71 s on 4 vCPUs (Intel Xeon).", "r²SCAN+U+SOC single point with band energies (8 atoms, 80 k-points, bands at 18 k-points): 1.9 min on 16 vCPUs (Intel Xeon).", "Together these used 14 vCPU-hours."]}}